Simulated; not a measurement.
{"formula": "TmPO4", "space_group": "I4_1/amd", "property": "large polarons", "method": {"name": "r²SCAN, by Fröhlich's model and Feynman's solution of it, from the band masses, the Born charges and the vibrations at Γ", "program": "our DFT code", "known_error": "In our tests on six simple semiconductors and halides, the electrons' coupling lay within 20% of the value that follows from measurements in five (listed by Devreese, arXiv:cond-mat/0004497) and was half of it in CuCl (whose measured phonon we took from memory), and holes, edges of d or f bands and compounds of Pb, Bi or Po weren't tested; none of those tests used our PAW files with 4f in the core."}, "notes": ["With 4f held in the core, the band edges are those of the other electrons, and the real crystal may have a 4f level between them.", "Masses are in electron masses, at the polar phonons' energy from each band edge, and α is the Fröhlich coupling. The model leaves out short-range forces, which can trap a carrier whatever its α.", "Here k is in the reciprocal vectors of the cell that is given.", "The remaining notes are on the crystal's structure and ground state.", "Tm is calculated as trivalent, with its 4f electrons held in the core, so their moment and levels are left out. Its PAW file is pslibrary's, regenerated with an added f projector that was set by agreement with VASP.", "Tm's empty 4f level may really lie below the conduction band, and narrow the gap.", "The gap in r²SCAN is usually too narrow, unless a real 4f level lies inside it."], "caution": "Some of these results are doubtful; see the notes after them.", "structure": {"origin_choice": 2, "cell": {"a": 6.803, "c": 5.947}, "sites": [["Tm", "4a", 0, 0.75, 0.125], ["P", "4b", 0, 0.25, 0.375], ["O", "16h", 0, 0.0735, 0.2129]], "relaxed_in": "r²SCAN", "starting_structure": "a measured one from the Crystallography Open Database"}, "values": {"electron_frohlich_coupling": 2.15, "electron_polaron_binding_meV": 149, "electron_polaron_mass_m_e": 0.77, "hole_frohlich_coupling": 5.44, "hole_polaron_binding_meV": 405, "hole_polaron_mass_m_e": null, "mean_longitudinal_polar_phonon_meV": 68}, "ground_state": {"method": "r²SCAN", "program": "our DFT code", "energy_above_hull_meV_per_atom": 0, "magnetic_order_without_4f_moments": "none"}, "notes_on_the_results": {"notes": ["ε∞ is 3.11 and ε₀ is 8.48, and 1/ε∞ − 1/ε₀, as a mean over directions, is 0.203. The longitudinal polar modes that screen most lie between 34 and 145 meV. One mean stands for them only roughly.", "Electrons, at Γ: the conductivity mass is 0.51, and α uses ⟨√m⟩² = 0.51. Summed over the polar modes, α is 2.15, and with a mean phonon of 68 meV the length √(ħ/2mω) is 10.6 Å. The polaron is bound by 149 meV, and its mass is 0.77. Another valley at a point near k = (0.36, 0.36, 0), 0.09 eV further from the gap, is left out.", "Holes, at Γ: the conductivity mass is 2.9, and α uses ⟨√m⟩² = 3.4. Summed over the polar modes, α is 5.44, and with a mean phonon of 69 meV the length √(ħ/2mω) is 4.1 Å. The polaron is bound by 405 meV, and its mass is 41. With the band's anisotropy, the coupling is taken to add to the polaron's mass as α = 6.98 would in a round band. By direction and band, the masses run from about 1.9 to 12 or more, so one mass stands for them only roughly. The polaron's mass counts as no value, since at so strong a coupling it rises steeply with any error in α, and the carrier may trap itself.", "The remaining notes are on the crystal's structure and ground state.", "Learned potentials relaxed some other structures of this formula and put them higher, and DFT didn't calculate them, so one may still be lower."]}, "run_times": {"this_property": ["Our DFT code, r²SCAN DFPT Γ-point phonons, permittivity and Born charges with their ground state (12 atoms, 4×4×4 k-mesh): 41 s on 16 vCPUs (AMD EPYC).", "Our DFT code, r²SCAN single point with band energies, 4 runs (12 atoms, 4×4×4 k-mesh): from 6 s (bands at 7 k-points) to 9 s (bands at 49 k-points) on 4 vCPUs (AMD EPYC), summing to 27 s.", "Together these used 13 vCPU-minutes."]}}